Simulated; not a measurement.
{"formula": "Mg14CoNi", "space_group": "Amm2", "property": "electric field gradients and quadrupole couplings", "method": {"name": "r²SCAN", "program": "our DFT code", "known_error": "In our tests on 74 crystals, none a known magnet or with a U, 83 quadrupole couplings lay typically 10% from the measured ones, but small ones can be far off, and in four salts with nearly degenerate d orbitals Fe's Mössbauer splittings were mostly 1.6 to 3 times too large."}, "notes": ["The gradients are for atoms at rest. Vzz is the tensor's principal value of largest size. A coupling is the size of eQVzz/h, for the isotope's tabulated quadrupole moment Q (Stone, IAEA, INDC(NDS)-0833, 2021). A site's number counts its element's sites in the structure's order.", "The gradient at Ni is less sure than the known error says. In our repeats of gradients over 0.3 × 10²¹ V/m² that passed our other checks, our DFT code's and VASP's sizes differed by over a quarter at 17 of 48 sites of Ni and 12 of 44 of Ir, against 4% of all others.", "The gradients are those of the magnetic state, whose order, uneven filling of the orbitals or slight distortion can give a site a gradient or an asymmetry that the structure's symmetry forbids. Where it makes a site's atoms differ, the largest is given. An NQR line leaves out the hyperfine field of that order, which would split it.", "The remaining notes are on the crystal's structure and ground state.", "r²SCAN puts the magnetic metals Cr, Fe and Co too low in energy beside many of their compounds, so one that has been made can seem unstable, most of all where that element is among its competing phases.", "r²SCAN can give a metal moments that are too large, or that the real one lacks, and can choose the wrong order."], "caution": "Some of these results are doubtful; see the notes after them.", "values": {"sites": {"Mg1": {"Vzz_1e21_V_per_m2": -0.32, "asymmetry": 0.01, "isotope": "25Mg", "quadrupole_coupling_size_MHz": 1.53, "highest_NQR_line_MHz": 0.46}, "Mg2": {"Vzz_1e21_V_per_m2": -0.51, "asymmetry": 0.4, "isotope": "25Mg", "quadrupole_coupling_size_MHz": 2.43, "highest_NQR_line_MHz": 0.707}, "Mg3": {"Vzz_1e21_V_per_m2": -0.27, "asymmetry": 0.85, "isotope": "25Mg", "quadrupole_coupling_size_MHz": 1.3, "highest_NQR_line_MHz": 0.352}, "Mg4": {"Vzz_1e21_V_per_m2": 0.21, "asymmetry": 0.51, "isotope": "25Mg", "quadrupole_coupling_size_MHz": 0.994, "highest_NQR_line_MHz": 0.285}, "Mg5": {"Vzz_1e21_V_per_m2": 0.17, "asymmetry": 0.2, "isotope": "25Mg", "quadrupole_coupling_size_MHz": 0.836, "highest_NQR_line_MHz": 0.249}, "Mg6": {"Vzz_1e21_V_per_m2": -0.7, "asymmetry": 0.58, "isotope": "25Mg", "quadrupole_coupling_size_MHz": 3.38, "highest_NQR_line_MHz": 0.959}, "Mg7": {"Vzz_1e21_V_per_m2": 0.33, "asymmetry": 0.62, "isotope": "25Mg", "quadrupole_coupling_size_MHz": 1.57, "highest_NQR_line_MHz": 0.441}, "Co": {"Vzz_1e21_V_per_m2": 1.51, "asymmetry": 0.41, "Vzz_axis": "along b", "isotope": "59Co", "quadrupole_coupling_size_MHz": 15.3, "highest_NQR_line_MHz": 3.22}, "Ni": {"Vzz_1e21_V_per_m2": -0.73, "asymmetry": 0.28, "isotope": "61Ni", "quadrupole_coupling_size_MHz": 2.87, "highest_NQR_line_MHz": 1.45}}}, "structure": {"cell": {"a": 9.55, "b": 7.019, "c": 9.593}, "sites": [["Mg", "2a", 0, 0, 0], ["Mg", "2a", 0, 0, 0.4869], ["Mg", "4c", 0.2431, 0, 0.2446], ["Mg", "4c", 0.2637, 0, 0.7355], ["Mg", "4d", 0, 0.2345, 0.7436], ["Mg", "4e", 0.5, 0.2645, 0.7358], ["Mg", "8f", 0.2868, 0.2417, 0.9885], ["Co", "2b", 0.5, 0, 0.4897], ["Ni", "2b", 0.5, 0, -0.0328]], "relaxed_in": "r²SCAN", "starting_structure": "a calculated one from the Alexandria database"}, "ground_state": {"method": "r²SCAN", "program": "our DFT code", "energy_above_hull_meV_per_atom": 91, "magnetic_order": "ferromagnetic"}, "notes_on_the_results": {"notes": ["At Co, a coarser mesh of k-points changes the gradient by 8%.", "By Löwdin's projections, Co's d orbitals hold 7.96 electrons, and dxy + dx²−y² − (dxz + dyz)/2 − dz² is +0.04, with z along the axis of Vzz. These counts move charge from anions to cations, so they compare only between sites with like neighbours, and to about 0.03 electron. A positive imbalance makes Vzz more positive, but uneven p orbitals, which aren't counted, often outweigh it.", "At Mg1, Mg2, Mg3, Mg4, Mg5, Mg6, Mg7 and Ni, a coarser mesh of k-points may change the gradient by up to a quarter, or by 0.04 × 10²¹ V/m² where it is small.", "Where the asymmetry is near 1, Vzz's sign and axis say little.", "The remaining notes are on the crystal's structure and ground state.", "The crystal's relaxation moved far from the starting structure.", "Learned potentials relaxed some other structures of this formula and put them higher, and DFT didn't calculate them, so one may still be lower."]}, "run_times": {"this_property": ["Our DFT code, r²SCAN single point with electric field gradients, 2 runs (16 atoms, spin-polarised): 2.3 min (294 k-points) and 3.7 min (648 k-points) on 16 vCPUs (Intel Xeon).", "Our DFT code, r²SCAN single point (16 atoms, 768 k-points, spin-polarised): 2.3 min on 16 vCPUs (AMD EPYC).", "Together these used 2.2 vCPU-hours."]}}